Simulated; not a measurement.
{"formula": "Zr2Ir6B", "space_group": "Fm-3m", "property": "relaxed structure and formation energy", "method": {"name": "r²SCAN", "program": "our DFT code", "known_error": "On alloys and other crystals with few anions or none in our tests, it missed measured formation enthalpies by 0.05 eV per atom and volumes by 1.5% on average."}, "notes": ["A learned potential took the relaxation's first steps, and DFT finished it. No distortion of lower symmetry was looked for, except any that an order of spins or orbitals brings, so the crystal may be unstable against one.", "The values with spin–orbit coupling rest on a further run, with no atom moved. All the others leave it out. In our tests on six compounds, our DFT code and VASP differed by 0.01 eV per atom on average in the coupling's effect on the formation energy.", "The hull is built from a list of measured and predicted phases of these elements, in the same method. Most of those were relaxed by a learned potential and then loosely by DFT, which in a few left the potential's cell as it was.", "In our tests the cohesive energies of 22 transition metals missed by 0.4 eV per atom on average, and a compound carries its elements' errors in proportion.", "The states at the Fermi level are averaged over about 0.1 eV.", "The formation energy is relative to ω-Zr (lower in r²SCAN than its usual form), fcc Ir and α-rhombohedral B."], "values": {"formation_energy_eV_per_atom": -0.887, "energy_above_hull_meV_per_atom": 0, "cohesive_energy_eV_per_atom": 7.59, "band_gap_eV": 0.0, "states_at_fermi_level_per_eV_per_atom": 0.36, "unenhanced_sommerfeld_coefficient_mJ_per_K2_per_mol_of_atoms": 0.84, "density_g_per_cm3": 17.01, "volume_Å3_per_atom": 14.61, "magnetic_order": "none", "formation_energy_with_spin_orbit_eV_per_atom": -0.858, "band_gap_with_spin_orbit_eV": 0.0, "states_at_fermi_level_with_spin_orbit_per_eV_per_atom": 0.36, "dimensions_of_bonding": 3, "is_polar": false, "nearest_neighbours_Å": {"Ir–B": 2.08, "Zr–Ir": 2.85}, "neighbours": {"Zr": "12 Ir at 2.85 Å [cuboctahedron]", "Ir": "1 B at 2.08 Å, 8 Ir (4 at 2.76 and 4 at 2.94 Å) and 4 Zr at 2.85 Å", "B": "6 Ir at 2.08 Å [BIr₆ octahedron]"}, "lowest_mixture_of_other_formulas": [{"formula": "ZrIr3", "space_group": "Pm-3m", "share_of_atoms": 0.667, "formation_energy_eV_per_atom": -0.802, "structure_is_from": "the Materials Project"}, {"formula": "ZrIr3B2", "space_group": "R-3m", "share_of_atoms": 0.333, "formation_energy_eV_per_atom": -0.665, "structure_is_by_analogy": true}], "energy_above_that_mixture_meV_per_atom": -131}, "structure": {"cell": {"a": 8.072}, "sites": [["Zr", "8c", 0.25, 0.25, 0.25], ["Ir", "24e", 0.258, 0, 0], ["B", "4a", 0, 0, 0]], "relaxed_in": "r²SCAN", "before_relaxation": {"source": "a calculated one from the Materials Project", "space_group": "Fm-3m", "cell": {"a": 8.084}, "sites": [["Zr", "8c", 0.25, 0.25, 0.25], ["Ir", "24e", 0.2581, 0, 0], ["B", "4a", 0, 0, 0]]}}, "notes_on_the_results": {"notes": ["Learned potentials relaxed some other structures of this formula and put them higher, and DFT didn't calculate them. The nearest is in space group P4/mmm, and is estimated to lie about 100 meV per atom higher.", "The relaxed crystal is itself among the listed phases, one from the Materials Project, and the Materials Project or the COD lists a sample in its space group.", "No lower state came from starting with parallel spins."]}, "run_times": {"relaxation_and_ground_state": ["Our DFT code, r²SCAN single point, 5 runs (9 atoms): from 3 s (6×6×6 k-mesh, light settings) to 25 s (6×6×6 k-mesh, spin-polarised, light settings) on 4 vCPUs, summing to 66 s.", "Our DFT code, r²SCAN relaxation (9 atoms, 7×7×7 k-mesh, 5 steps): 34 s on 4 vCPUs (AMD EPYC).", "Our DFT code, r²SCAN single point with band energies (9 atoms, 7×7×7 k-mesh, bands at 72 k-points): 13 s on 4 vCPUs (AMD EPYC).", "Our DFT code, r²SCAN single point with density of states (9 atoms, 5×5×5 k-mesh, 10×10×10 k-mesh for the density of states): 8 s on 4 vCPUs (AMD EPYC).", "Our DFT code, r²SCAN+SOC single point with density of states (9 atoms, 5×5×5 k-mesh, 10×10×10 k-mesh for the density of states): 13 s on 16 vCPUs (AMD EPYC).", "Together these used 12 vCPU-minutes."]}}